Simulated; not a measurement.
{"formula": "Y2InS", "space_group": "R3m", "property": "Bader charges", "method": {"name": "r²SCAN+rVV10, with Bader's analysis of the density", "program": "our DFT code", "known_error": "In our tests on over 100 crystals, our DFT code's and VASP's mean charges of an element differed by 0.01 e in the median, and by about 0.3 e at most, in perchlorates, where our DFT code's match a calculation with all the electrons."}, "notes": ["Sites are numbered by element in the order of the structure's list, and are given only where an element's atoms differ by 0.05 e or more.", "A Bader charge is not an oxidation state: in a salt it's usually smaller, and in an alloy it also counts how the atoms share the space.", "Our own script averages the atoms' charges, and gives any maximum of the density on a bond between two like atoms of a non-metal or metalloid to those atoms.", "Electrons between the atoms, as in an electride, count as an atom's unless the density has a maximum there."], "caution": "The crystal's structure or ground state is in some doubt; see the notes after the results.", "structure": {"cell": {"a": 3.785, "c": 24.156}, "sites": [["Y", "3a", 0, 0, 0], ["Y", "3a", 0, 0, 0.1999], ["In", "3a", 0, 0, 0.4331], ["S", "3a", 0, 0, 0.601]], "relaxed_in": "r²SCAN+rVV10", "starting_structure": "a calculated one from the Alexandria database"}, "values": {"mean_charges_e": {"Y": 1.54, "In": -1.33, "S": -1.75}, "charges_of_unlike_sites_e": {"Y1": 1.59, "Y2": 1.49}, "mean_basin_volumes_Å3": {"Y": 17.7, "In": 38.5, "S": 26.0}}, "ground_state": {"method": "r²SCAN+rVV10", "program": "our DFT code", "energy_above_hull_meV_per_atom": 84, "magnetic_order": "none"}, "notes_on_the_results": {"notes": ["The remaining notes are on the crystal's structure and ground state.", "Another structure of this formula, one from Alexandria in space group R-3m, lies 51 meV per atom below the crystal."]}, "run_times": {"this_property": ["Our DFT code, r²SCAN+rVV10 single point with Bader charges (4 atoms, 2,700 k-points, spin-polarised): 70 s on 16 vCPUs (AMD EPYC)."]}}